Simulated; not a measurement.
{"formula": "FrK2VO4", "space_group": "I-42m", "property": "electric field gradients and quadrupole couplings", "method": {"name": "r²SCAN+U (U = 1 eV on V)", "program": "dft", "known_error": "In our tests on 74 crystals, none a known magnet or with a U, 83 quadrupole couplings lay typically 10% from the measured ones, but small ones can be far off, and in four salts with nearly degenerate d orbitals Fe's Mössbauer splittings were mostly 1.6 to 3 times too large."}, "notes": ["The gradients are for atoms at rest. Vzz is the tensor's principal value of largest size. A coupling is the size of eQVzz/h, for the isotope's tabulated quadrupole moment Q (Stone, IAEA, INDC(NDS)-0833, 2021).", "We haven't compared a gradient at Fr with measurement, so the known error doesn't cover it.", "The values leave out spin–orbit coupling.", "The remaining notes are on the crystal's structure and ground state.", "Nearly all the compounds of Fr from which the hull is built are copies of like elements' compounds, so a missing competing phase is likelier than usual.", "In our tests on oxides, the gap in r²SCAN with a U missed measured ones by 0.5 eV on average, and was about as often too wide as too narrow."], "caution": "Some of these results are doubtful; see the notes after them.", "values": {"sites": {"Fr": {"Vzz_1e21_V_per_m2": -16.5, "asymmetry": 0.0}, "K": {"Vzz_1e21_V_per_m2": 4.06, "asymmetry": 0.0, "isotope": "39K", "quadrupole_coupling_size_MHz": 5.92, "highest_NQR_line_MHz": 2.96}, "V": {"Vzz_1e21_V_per_m2": 0.41, "asymmetry": 0.0, "Vzz_axis": "along c", "isotope": "51V", "quadrupole_coupling_size_MHz": 0.511, "highest_NQR_line_MHz": 0.109}, "O": {"Vzz_1e21_V_per_m2": 1.5, "asymmetry": 0.84, "isotope": "17O", "quadrupole_coupling_size_MHz": 0.93, "highest_NQR_line_MHz": 0.252}}}, "structure": {"cell": {"a": 6.417, "c": 7.953}, "sites": [["Fr", "2a", 0, 0, 0], ["K", "4d", 0, 0.5, 0.25], ["V", "2b", 0, 0, 0.5], ["O", "8i", 0.1557, 0.1557, 0.3764]], "relaxed_in": "r²SCAN+U (U = 1 eV on V)", "starting_structure": "a guess, made by putting other elements into another crystal's structure, with its cell estimated from like compounds, by learned potentials and a fit to DFT's volumes"}, "ground_state": {"method": "r²SCAN+U", "program": "dft", "energy_above_hull_meV_per_atom": 17, "magnetic_order": "none"}, "notes_on_the_results": {"notes": ["By Löwdin's projections, V's d orbitals hold 3.30 electrons, and dxy + dx²−y² − (dxz + dyz)/2 − dz² is 0.00, with z along the axis of Vzz. These counts move charge from anions to cations, so they compare only between sites with like neighbours, and to about 0.03 electron. A positive imbalance makes Vzz more positive, but uneven p orbitals, which aren't counted, often outweigh it.", "Where the asymmetry is near 1, Vzz's sign and axis say little."]}, "run_times": {"this_property": ["r²SCAN+U single point with electric field gradients (8 atoms, 6×6×6 k-mesh): 18 s on 4 vCPUs (Intel Xeon).", "r²SCAN+U single point (8 atoms, 6×6×6 k-mesh): 21 s on 4 vCPUs (Intel Xeon).", "Together these used 2.6 vCPU-minutes."]}}